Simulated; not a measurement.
{"formula": "BaHfSeS2", "space_group": "P4/mmm", "property": "orbital make-up of the electronic states", "method": {"name": "r²SCAN+rVV10, with Löwdin's projections of the states", "program": "our DFT code", "known_error": "In our tests on 61 crystals, our DFT code and VASP agreed within 0.05 eV on a centre and 1 point on a share nine times in ten, but another choice of orbitals often changes a share by 10 to 60% of itself, and typically moves a centre by 0.1 eV, or by 0.3 for an early metal's d and 0.7 for a metal's p."}, "notes": ["Our DFT code projects the states on free atoms' orbitals, made orthogonal by Löwdin's method, and our own script averages over energy, so counts and shares are approximate.", "A shell's centre is the mean energy of the middle 80% of its filled states, over all its element's atoms, and its marks are the means around their 10% and 90% points. Its count includes its share of the bonds, so a formally empty shell has one too.", "Energies are from the valence-band top, and states are counted down to −17 eV. A shell may have gaps between its marks, so its centre is a mean and needn't be a level. Weight in a distant band can pull a mark far out, and the centre too.", "The shares of the highest filled and the lowest empty state are means over any states that are degenerate with them. Those within 0.3 eV can differ, since a flatter band nearby can outweigh that state.", "The rest of the states lies in shells that aren't named, such as most elements' outer s, or in no orbital, as between the atoms. Most metals' empty p shells aren't projected on, so their neighbours' counts and shares take in part of that weight.", "The empty d shell of Ba is projected on for the shares, and not for the counts.", "The d shell of Ba is wide enough to take in part of the neighbours' states, so its weight in the filled states can be too high.", "These states are calculated without spin–orbit coupling, which would split Ba 5p, Hf 5d and Se 4p.", "The remaining notes are on the crystal's structure and ground state.", "With spin–orbit coupling a gap in r²SCAN+rVV10 is usually too narrow, so it needn't be nearer the real one than the gap without."], "caution": "The crystal's structure or ground state is in some doubt; see the notes after the results.", "values": {"filled_shells": {"Ba 5p": {"electrons_per_atom": 6.0, "centre_eV": -13.06, "lower_mark_eV": -13.5, "upper_mark_eV": -12.3}, "Hf 5d": {"electrons_per_atom": 2.8, "centre_eV": null, "lower_mark_eV": null, "upper_mark_eV": -1.9}, "Se 4p": {"electrons_per_atom": 4.9, "centre_eV": -2.38, "lower_mark_eV": -4.2, "upper_mark_eV": -0.8}, "S 3p": {"electrons_per_atom": 4.9, "centre_eV": -2.52, "lower_mark_eV": -4.4, "upper_mark_eV": -0.8}}, "shares_within_0.3_eV_of_the_valence_band_top_percent": {"S 3p": 68, "Se 4p": 28, "Ba 5d": 3, "the rest": 1}, "shares_within_0.3_eV_of_the_conduction_band_bottom_percent": {"Hf 5d": 83, "Ba 5d": 8, "S 3p": 3, "Se 4p": 2, "the rest": 4}, "shares_of_the_highest_filled_state_percent": {"S 3p": 99, "the rest": 1}, "shares_of_the_lowest_empty_state_percent": {"Hf 5d": 85, "Ba 5d": 11, "the rest": 3}}, "structure": {"cell": {"a": 4.964, "c": 5.233}, "sites": [["Ba", "1a", 0, 0, 0], ["Hf", "1d", 0.5, 0.5, 0.5], ["Se", "1c", 0.5, 0.5, 0], ["S", "2e", 0, 0.5, 0.5]], "relaxed_in": "r²SCAN+rVV10", "starting_structure": "a calculated one from the Alexandria database"}, "ground_state": {"method": "r²SCAN+rVV10", "program": "our DFT code", "energy_above_hull_meV_per_atom": 58, "magnetic_order": "none"}, "notes_on_the_results": {"notes": ["Part of Hf 5d lies far down, among the s bands, which pull its lower mark down to −12.0 eV, and can pull its centre too, which comes out at −4.22 eV, so neither is given as a value.", "The highest energy at which Ba 5p holds most of the states is −12.82 eV, with no empty range between that and the next filled states.", "The remaining notes are on the crystal's structure and ground state.", "At its size, the gap in r²SCAN+rVV10 is typically 20 to 40% too narrow, by our tests, and can be under half the real one."]}, "run_times": {"this_property": ["Our DFT code, r²SCAN+rVV10 single point with density of states, 2 runs (5 atoms, 6×6×6 k-mesh, 11×11×11 k-mesh for the density of states): 23 to 26 s each on 4 vCPUs (AMD EPYC).", "Of these, the runs added for the analysis of the shells (methods run: r²SCAN+rVV10) used 92 vCPU-seconds.", "Of these, the runs added for the analysis of the band edges (methods run: r²SCAN+rVV10) used 1.7 vCPU-minutes.", "A calculation may also rest on runs that weren't added for it."]}}